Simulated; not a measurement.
{"formula": "Li2SrBe4O6", "space_group": "P4/ncc", "property": "relaxed structure and formation energy", "method": {"name": "r²SCAN", "program": "dft", "known_error": "On oxides and halides in our tests, it missed measured formation enthalpies by 0.07 eV per atom and volumes by 1% on average. Its competing phases and elements may have used any of our builds. Put on one zero, their energies agreed within 0.13 meV per atom in nine of ten, but about one magnetic run in fifty ended in another state."}, "notes": ["A learned potential took the relaxation's first steps, and DFT finished it. No distortion of lower symmetry was looked for, except any that an order of spins or orbitals brings, so the crystal may be unstable against one.", "The hull is built from a list of measured and predicted phases of these elements, in the same method. Most of those were relaxed by a learned potential and then loosely by DFT, which in a few left the potential's cell as it was.", "A label such as O1 counts that element's sites, in the structure's order.", "The formation energy is relative to bcc Li, fcc Sr (ferromagnetic in r²SCAN, unlike the real metal; the moments lower that metal by about 8 meV per Sr atom), hcp Be and O₂ molecules.", "Our list of phases has no other structure of this formula, so none was compared.", "The gap in r²SCAN is typically 20 to 30% too narrow, by our tests."], "values": {"formation_energy_eV_per_atom": -2.761, "energy_above_hull_meV_per_atom": 0, "cohesive_energy_eV_per_atom": 5.62, "band_gap_eV": 6.15, "gap_is_direct": false, "least_direct_gap_eV": 6.18, "density_g_per_cm3": 3.41, "volume_Å3_per_atom": 8.74, "magnetic_order": "none", "dimensions_of_bonding": 3, "is_polar": false, "nearest_neighbours_Å": {"Be–O": 1.6, "Li–O": 2.0, "Sr–O": 2.58}, "neighbours": {"Li": "5 O (2 at 2.00, 2 at 2.07 and 1 at 2.25 Å)", "Sr": "8 O (4 at 2.58 and 4 at 2.83 Å) [4 more O at 3.32 Å]", "Be": "4 O at 1.60 to 1.67 Å [BeO₄ tetrahedron, angles 95 to 115°]", "O1": "2 Be at 1.60 Å (168° apart), 3 Li (2 at 2.00 and 1 at 2.25 Å) and 2 Sr at 2.83 Å", "O2": "3 Be (1 at 1.61, 1 at 1.65 and 1 at 1.67 Å), 1 Li at 2.07 Å and 1 Sr at 2.58 Å"}, "shortest_distances_of_other_pairs_Å": {"Be–Be": 2.25, "Li–Li": 2.41, "Li–Be": 2.46, "Li–Sr": 2.98, "Sr–Be": 3.02}, "lowest_mixture_of_other_formulas": [{"formula": "SrBe3O4", "space_group": "P-62c", "share_of_atoms": 0.615, "formation_energy_eV_per_atom": -2.989, "structure_is_from": "the Materials Project"}, {"formula": "Li2BeO2", "space_group": "I-42d", "share_of_atoms": 0.385, "formation_energy_eV_per_atom": -2.39, "structure_is_from": "our own calculations"}], "energy_above_that_mixture_meV_per_atom": -2}, "structure": {"origin_choice": 2, "cell": {"a": 7.15, "c": 8.895}, "sites": [["Li", "8f", 0.131, 0.869, 0.25], ["Sr", "4c", 0.25, 0.25, 0.1526], ["Be", "16g", 0.0309, 0.6194, 0.0782], ["O", "8f", 0.5916, 0.4084, 0.25], ["O", "16g", 0.0036, 0.6622, 0.5421]], "relaxed_in": "r²SCAN", "before_relaxation": {"source": "a calculated one from the Open Quantum Materials Database", "space_group": "P4/ncc", "origin_choice": 2, "cell": {"a": 7.144, "c": 8.895}, "sites": [["Li", "8f", 0.13, 0.87, 0.25], ["Sr", "4c", 0.25, 0.25, 0.1539], ["Be", "16g", 0.0306, 0.6192, 0.078], ["O", "8f", 0.5906, 0.4094, 0.25], ["O", "16g", 0.0036, 0.6626, 0.5418]]}}, "notes_on_the_results": {"notes": ["Through its 5 O, Li shares edges with 1 Li, 2 Sr and 4 Be, and corners with 4 Li (Li–O–Li 143°), 4 Sr and 4 Be. Through its 8 O, Sr shares edges with 4 Li and 8 Be, and corners with 8 Li, 4 Sr and 4 Be. Through its 4 O, Be shares edges with 2 Li, 2 Sr and 1 Be, and corners with 2 Li, 1 Sr and 5 Be (Be–O–Be 129 to 168°).", "The relaxed crystal is itself among the listed phases, one from OQMD.", "No moments survive from a start with parallel spins.", "The band gap is indirect, from a point near k = (0.5, 0.5, 0.39) to a point near k = (0, 0, 0.44). The least direct gap lies at a point near k = (0, 0, 0.44). Here k is in the reciprocal axes of the conventional cell."]}, "run_times": {"relaxation_and_ground_state": ["The learned potential PET-MAD, first guess at the structure, which DFT may not use (52 atoms): 14 s on 4 vCPUs (AMD EPYC).", "r²SCAN single point, 2 runs (52 atoms): 19 s (36 k-points, spin-polarised) and 20 s (96 k-points) on 16 vCPUs (Intel Xeon).", "r²SCAN relaxation (52 atoms, 36 k-points, 7 steps): 14 s on 16 vCPUs (Intel Xeon).", "r²SCAN single point with band energies, 3 runs (52 atoms, 36 k-points): from 10 s (bands at 19 k-points) to 20 s (bands at 18 k-points) on 16 vCPUs (Intel Xeon), summing to 48 s.", "Together these used 28 vCPU-minutes."]}}